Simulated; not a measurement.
{"formula": "C16H20MnN2O18", "space_group": "P-1", "property": "Bader charges", "method": {"name": "r²SCAN+U+rVV10 (U = 1.7 eV on Mn), with Bader's analysis of the density", "program": "our DFT code", "known_error": "In our tests on over 100 crystals, our DFT code's and VASP's mean charges of an element differed by 0.01 e in the median, and by about 0.3 e at most, in perchlorates, where our DFT code's match a calculation with all the electrons."}, "notes": ["Sites are numbered by element in the order of the structure's list, and are given only where an element's atoms differ by 0.05 e or more.", "A Bader charge is not an oxidation state: in a salt it's usually smaller, and in an alloy it also counts how the atoms share the space.", "Our own script averages the atoms' charges, and gives any maximum of the density on a bond between two like atoms of a non-metal or metalloid to those atoms.", "The remaining notes are on the crystal's structure and ground state.", "In our tests on oxides of divalent Mn or Ni, the gap in r²SCAN with a U was mostly too narrow, by up to 1.8 eV.", "r²SCAN+U+rVV10 can choose the wrong magnetic order, or give one to a crystal that really has none."], "caution": "The crystal's structure or ground state is in some doubt; see the notes after the results.", "values": {"mean_charges_e": {"N": 0.36, "H": 0.48, "Mn": 1.61, "C": 0.47, "O": -1.09}, "charges_of_unlike_sites_e": {"H1": 0.64, "H2": 0.1, "H3": 0.64, "H4": 0.11, "H5": 0.63, "H6": 0.66, "H7": 0.13, "H8": 0.62, "H9": 0.65, "H10": 0.66, "C1": 0.01, "C2": 0.02, "C3": 1.8, "C4": -0.01, "C5": 0.0, "C6": 0.25, "C7": 0.03, "C8": 1.69, "O1": -1.28, "O2": -1.27, "O3": -1.26, "O4": -0.48, "O5": -1.25, "O6": -1.26, "O7": -1.26, "O8": -1.24, "O9": -0.5}, "mean_basin_volumes_Å3": {"N": 6.8, "H": 3.0, "Mn": 10.0, "C": 8.6, "O": 16.4}}, "structure": {"cell": {"a": 7.39, "b": 7.689, "c": 10.841, "alpha": 70.93, "beta": 82.58, "gamma": 63.71}, "sites": [["N", "2i", 0.3299, 0.199, 0.2581], ["H", "2i", 0.105, 0.6192, 0.0456], ["H", "2i", 0.0865, 0.263, 0.6584], ["H", "2i", 0.1337, 0.6379, 0.181], ["H", "2i", 0.3123, 0.7147, 0.608], ["H", "2i", 0.3192, 0.1719, 0.8786], ["H", "2i", 0.299, 0.3955, 0.8533], ["H", "2i", 0.3605, 0.2029, 0.4959], ["H", "2i", 0.3855, 0.84, 0.905], ["H", "2i", 0.4242, 0.8426, 0.0427], ["H", "2i", 0.5174, 0.7309, 0.2938], ["Mn", "1a", 0, 0, 0], ["C", "2i", 0.015, 0.7603, 0.678], ["C", "2i", 0.0599, 0.2549, 0.5649], ["C", "2i", 0.0608, 0.7734, 0.8051], ["C", "2i", 0.1295, 0.7211, 0.4654], ["C", "2i", 0.1657, 0.7313, 0.5853], ["C", "2i", 0.1725, 0.2165, 0.3551], ["C", "2i", 0.213, 0.2205, 0.4755], ["C", "2i", 0.2937, 0.6782, 0.3694], ["O", "2i", 0.0228, 0.0533, 0.1786], ["O", "2i", 0.0361, 0.6915, 0.1098], ["O", "2i", 0.1853, 0.6142, 0.882], ["O", "2i", 0.2798, 0.2531, 0.1431], ["O", "2i", 0.3041, 0.5861, 0.2935], ["O", "2i", 0.3232, 0.9085, 0.9705], ["O", "2i", 0.389, 0.259, 0.8424], ["O", "2i", 0.4297, 0.7426, 0.3747], ["O", "2i", 0.4947, 0.8651, 0.706]], "relaxed_in": "r²SCAN+U+rVV10 (U = 1.7 eV on Mn)", "starting_structure": "a measured one from the Crystallography Open Database"}, "ground_state": {"method": "r²SCAN+U+rVV10", "program": "our DFT code", "energy_above_hull_meV_per_atom": 239, "magnetic_order": "ferromagnetic", "kind_of_order_is_decided_in_this_method": false}, "notes_on_the_results": {"notes": ["The remaining notes are on the crystal's structure and ground state.", "Its volume ends 6% smaller than in the measured structure from which it began. The calculation leaves out thermal and zero-point expansion.", "The magnetic order is undecided, since the lowest states are too close to rank with confidence. The spins lie 7.4 Å or more apart and hardly couple, so they would be paramagnetic at all but the lowest temperatures."]}, "run_times": {"this_property": ["Our DFT code, r²SCAN+U+rVV10 single point with Bader charges (57 atoms, 96 k-points, spin-polarised): 2.2 min on 16 vCPUs (AMD EPYC)."]}}